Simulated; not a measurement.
{"material": "amorphous Sc₀.₅Y₀.₅O₁.₀₉N₀.₂₇ on GaN", "family": "amorphous insulators on GaN and silicon carbide", "design": {"channel": "GaN", "host": "Y", "guest": "Sc", "share": 0.5, "nitrogen": 0.2}, "what": "one periodic stack of amorphous Sc₀.₅Y₀.₅O₁.₀₉N₀.₂₇ and GaN(0001), with two interfaces", "formula": "Ga120Sc23Y23H18N134O57", "method": "Quenched from the melt with the learned potential PET-MAD, and partly relaxed in r²SCAN with the channel's inner planes held. The barriers use this stack's line-up, HSE06 edges for the channel, and dielectric-dependent PBE0 edges for the vibrating glass. The channel is two mirrored halves, whose backs are capped with hydrogen and face each other across a gap.", "check_against_measurements": {"summary": "Barriers for holes were compared with 18 photoemission values from three groups, mostly of simple oxides on GaN. A change of insulator within one group's values was 0.63 eV off, against 1.03 eV for predicting no change, but among the metal oxides alone it was hardly better than predicting no change. Barriers for electrons failed the same check (1.6 eV off, no better than no change), and oxynitrides, the interface's own dipole and the other properties are unchecked.", "properties": {"barrier for holes": {"bar": "missed, with an error in a change of 0.63 eV, where 0.5 was allowed and predicting no change gives 1.03", "least_change_taken_as_resolved": "0.65 eV"}}, "failed": {"barrier for electrons": "an error in a change of 1.63 eV, against a bar of 0.50 and 1.60 for predicting no change"}}, "known_limit": "Against 12 measured cases on GaN and SiC, ten of this method's conduction edges were within about 0.8 eV, as often high as low. MgO's was about 3 eV too low, and that of an oxide of Al and Ti 1.5 eV too high. So a change in the barrier for electrons between insulators was no better than predicting none.", "caveats": ["By our own rule, a cell is partly crystallised if its cations' strongest Bragg peak is over half a perfect crystal's. Glassy ones have 0.15 to 0.4 of it, and some lie between.", "The hybrid's gaps of these glasses can miss those of real films by about 2 eV either way. Silica's is 9.9 eV against a measured 8.9 (Afanas'ev and Stesmans, 2000), and MgO's barriers on GaN are 2.3 eV for holes and 0.1 for electrons, against a measured 1.2 and 2.8 (Supardan and colleagues, 2019)."], "quench_ps": 13.8, "partly_crystallised": false, "strongest_bragg_peak_of_the_cations": 0.308, "barriers_ev": {"electrons": 0.776, "holes": 0.19}, "r2scan_gap_at_one_k_point_ev": 1.526, "largest_force_left_ev_angstrom": 0.077, "structure_from_learned_potential": {"lattice_angstrom": [[9.567, 5.524, 0.0], [-9.567, 5.524, 0.0], [0.0, 0.0, 48.157]], "sites_fractional": [["Ga", 0.0065, 0.5019, 0.5803], ["Ga", 0.16, 0.8283, 0.5827], ["Ga", 0.0005, 0.0032, 0.5829], ["Ga", 0.1756, 0.3405, 0.5797], ["Ga", 0.3379, 0.677, 0.5867], ["Ga", 0.3286, 0.1625, 0.5825], ["Ga", 0.5019, 0.4988, 0.5855], ["Ga", 0.6697, 0.834, 0.5837], ["Ga", 0.5094, 0.0104, 0.5849], ["Ga", 0.6725, 0.3372, 0.5809], ["Ga", 0.8361, 0.6675, 0.5742], ["Ga", 0.8411, 0.174, 0.5872], ["N", 0.1717, 0.6698, 0.5687], ["N", 0.333, 0.9967, 0.5701], ["N", 0.1667, 0.1664, 0.5685], ["N", 0.3441, 0.512, 0.5697], ["N", 0.5052, 0.8391, 0.5709], ["N", 0.4992, 0.3319, 0.5701], ["N", 0.6673, 0.6664, 0.5696], ["N", 0.8337, 0.0035, 0.5707], ["N", 0.6764, 0.1723, 0.5695], ["N", 0.8391, 0.5031, 0.5673], ["N", 0.9999, 0.8376, 0.5681], ["N", 0.0027, 0.3327, 0.569], ["Ga", 0.1688, 0.6676, 0.5287], ["Ga", 0.3342, 0.9995, 0.5294], ["Ga", 0.1669, 0.1664, 0.5283], ["Ga", 0.3357, 0.5034, 0.5293], ["Ga", 0.4997, 0.8338, 0.53], ["Ga", 0.4991, 0.3333, 0.5292], ["Ga", 0.664, 0.6667, 0.5282], ["Ga", 0.833, 0.0011, 0.5297], ["Ga", 0.6682, 0.1662, 0.5292], ["Ga", 0.834, 0.4986, 0.5269], ["Ga", 0.0024, 0.8361, 0.5275], ["Ga", 0.9991, 0.3316, 0.5287], ["N", 0.0, 0.5, 0.5154], ["N", 0.1667, 0.8333, 0.5154], ["N", 0.0, 0.0, 0.5154], ["N", 0.1667, 0.3333, 0.5154], ["N", 0.3333, 0.6667, 0.5154], ["N", 0.3333, 0.1667, 0.5154], ["N", 0.5, 0.5, 0.5154], ["N", 0.6667, 0.8333, 0.5154], ["N", 0.5, 0.0, 0.5154], ["N", 0.6667, 0.3333, 0.5154], ["N", 0.8333, 0.6667, 0.5154], ["N", 0.8333, 0.1667, 0.5154], ["Ga", 0.0, 0.5, 0.4748], ["Ga", 0.1667, 0.8333, 0.4748], ["Ga", 0.0, 0.0, 0.4748], ["Ga", 0.1667, 0.3333, 0.4748], ["Ga", 0.3333, 0.6667, 0.4748], ["Ga", 0.3333, 0.1667, 0.4748], ["Ga", 0.5, 0.5, 0.4748], ["Ga", 0.6667, 0.8333, 0.4748], ["Ga", 0.5, 0.0, 0.4748], ["Ga", 0.6667, 0.3333, 0.4748], ["Ga", 0.8333, 0.6667, 0.4748], ["Ga", 0.8333, 0.1667, 0.4748], ["N", 0.1667, 0.6667, 0.4615], ["N", 0.3333, 1.0, 0.4615], ["N", 0.1667, 0.1667, 0.4615], ["N", 0.3333, 0.5, 0.4615], ["N", 0.5, 0.8333, 0.4615], ["N", 0.5, 0.3333, 0.4615], ["N", 0.6667, 0.6667, 0.4615], ["N", 0.8333, 1.0, 0.4615], ["N", 0.6667, 0.1667, 0.4615], ["N", 0.8333, 0.5, 0.4615], ["N", 0.0, 0.8333, 0.4615], ["N", 1.0, 0.3333, 0.4615], ["Ga", 0.1667, 0.6667, 0.4208], ["Ga", 0.3333, 1.0, 0.4208], ["Ga", 0.1667, 0.1667, 0.4208], ["Ga", 0.3333, 0.5, 0.4208], ["Ga", 0.5, 0.8333, 0.4208], ["Ga", 0.5, 0.3333, 0.4208], ["Ga", 0.6667, 0.6667, 0.4208], ["Ga", 0.8333, 1.0, 0.4208], ["Ga", 0.6667, 0.1667, 0.4208], ["Ga", 0.8333, 0.5, 0.4208], ["Ga", 0.0, 0.8333, 0.4208], ["Ga", 1.0, 0.3333, 0.4208], ["N", 0.0, 0.5, 0.4075], ["N", 0.1667, 0.8333, 0.4075], ["N", 0.0, 0.0, 0.4075], ["N", 0.1667, 0.3333, 0.4075], ["N", 0.3333, 0.6667, 0.4075], ["N", 0.3333, 0.1667, 0.4075], ["N", 0.5, 0.5, 0.4075], ["N", 0.6667, 0.8333, 0.4075], ["N", 0.5, 0.0, 0.4075], ["N", 0.6667, 0.3333, 0.4075], ["N", 0.8333, 0.6667, 0.4075], ["N", 0.8333, 0.1667, 0.4075], ["Ga", 0.0, 0.5, 0.3669], ["Ga", 0.1667, 0.8333, 0.3669], ["Ga", 0.0, 0.0, 0.3669], ["Ga", 0.1667, 0.3333, 0.3669], ["Ga", 0.3333, 0.6667, 0.3669], ["Ga", 0.3333, 0.1667, 0.3669], ["Ga", 0.5, 0.5, 0.3669], ["Ga", 0.6667, 0.8333, 0.3669], ["Ga", 0.5, 0.0, 0.3669], ["Ga", 0.6667, 0.3333, 0.3669], ["Ga", 0.8333, 0.6667, 0.3669], ["Ga", 0.8333, 0.1667, 0.3669], ["N", 0.1667, 0.6667, 0.3536], ["N", 0.3333, 1.0, 0.3536], ["N", 0.1667, 0.1667, 0.3536], ["N", 0.3333, 0.5, 0.3536], ["N", 0.5, 0.8333, 0.3536], ["N", 0.5, 0.3333, 0.3536], ["N", 0.6667, 0.6667, 0.3536], ["N", 0.8333, 1.0, 0.3536], ["N", 0.6667, 0.1667, 0.3536], ["N", 0.8333, 0.5, 0.3536], ["N", 0.0, 0.8333, 0.3536], ["N", 1.0, 0.3333, 0.3536], ["H", 0.3333, 1.0, 0.3324], ["H", 0.1667, 0.1667, 0.3324], ["H", 0.3333, 0.5, 0.3324], ["H", 0.5, 0.8333, 0.3324], ["H", 0.6667, 0.6667, 0.3324], ["H", 0.6667, 0.1667, 0.3324], ["H", 0.8333, 0.5, 0.3324], ["H", 0.0, 0.8333, 0.3324], ["H", 1.0, 0.3333, 0.3324], ["Ga", 0.0016, 0.5038, 0.9967], ["Ga", 0.1683, 0.8354, 0.9974], ["Ga", 0.0001, 0.003, 0.0009], ["Ga", 0.1667, 0.3319, 0.0019], ["Ga", 0.3476, 0.6662, 0.0003], ["Ga", 0.3362, 0.1717, 0.9973], ["Ga", 0.4986, 0.5162, 0.0007], ["Ga", 0.6421, 0.811, 0.999], ["Ga", 0.4975, 0.0014, 0.9981], ["Ga", 0.6669, 0.3385, 0.0004], ["Ga", 0.8321, 0.6676, 0.0003], ["Ga", 0.8278, 0.1633, 0.0064], ["N", 0.1735, 0.6674, 0.0105], ["N", 0.3324, 0.0036, 0.0118], ["N", 0.1683, 0.1665, 0.0139], ["N", 0.3271, 0.4959, 0.0161], ["N", 0.4987, 0.8408, 0.0146], ["N", 0.4991, 0.3421, 0.0118], ["N", 0.6702, 0.6679, 0.0152], ["N", 0.8213, 0.9901, 0.0113], ["N", 0.6631, 0.1683, 0.0134], ["N", 0.8376, 0.503, 0.0131], ["N", 0.0012, 0.8344, 0.0127], ["N", 0.9966, 0.3331, 0.012], ["Ga", 0.1681, 0.6671, 0.0525], ["Ga", 0.3327, 0.0003, 0.0528], ["Ga", 0.1681, 0.1666, 0.054], ["Ga", 0.3331, 0.5, 0.0553], ["Ga", 0.5002, 0.8347, 0.0543], ["Ga", 0.4989, 0.3344, 0.0531], ["Ga", 0.6675, 0.6666, 0.0548], ["Ga", 0.8315, 0.9964, 0.0539], ["Ga", 0.6639, 0.1661, 0.0544], ["Ga", 0.8343, 0.5008, 0.0535], ["Ga", 0.0008, 0.833, 0.0534], ["Ga", 0.0015, 0.3357, 0.0541], ["N", 0.0, 0.5, 0.0672], ["N", 0.1667, 0.8333, 0.0672], ["N", 0.0, 0.0, 0.0672], ["N", 0.1667, 0.3333, 0.0672], ["N", 0.3333, 0.6667, 0.0672], ["N", 0.3333, 0.1667, 0.0672], ["N", 0.5, 0.5, 0.0672], ["N", 0.6667, 0.8333, 0.0672], ["N", 0.5, 0.0, 0.0672], ["N", 0.6667, 0.3333, 0.0672], ["N", 0.8333, 0.6667, 0.0672], ["N", 0.8333, 0.1667, 0.0672], ["Ga", 0.0, 0.5, 0.1079], ["Ga", 0.1667, 0.8333, 0.1079], ["Ga", 0.0, 0.0, 0.1079], ["Ga", 0.1667, 0.3333, 0.1079], ["Ga", 0.3333, 0.6667, 0.1079], ["Ga", 0.3333, 0.1667, 0.1079], ["Ga", 0.5, 0.5, 0.1079], ["Ga", 0.6667, 0.8333, 0.1079], ["Ga", 0.5, 0.0, 0.1079], ["Ga", 0.6667, 0.3333, 0.1079], ["Ga", 0.8333, 0.6667, 0.1079], ["Ga", 0.8333, 0.1667, 0.1079], ["N", 0.1667, 0.6667, 0.1212], ["N", 0.3333, 1.0, 0.1212], ["N", 0.1667, 0.1667, 0.1212], ["N", 0.3333, 0.5, 0.1212], ["N", 0.5, 0.8333, 0.1212], ["N", 0.5, 0.3333, 0.1212], ["N", 0.6667, 0.6667, 0.1212], ["N", 0.8333, 1.0, 0.1212], ["N", 0.6667, 0.1667, 0.1212], ["N", 0.8333, 0.5, 0.1212], ["N", 0.0, 0.8333, 0.1212], ["N", 1.0, 0.3333, 0.1212], ["Ga", 0.1667, 0.6667, 0.1618], ["Ga", 0.3333, 1.0, 0.1618], ["Ga", 0.1667, 0.1667, 0.1618], ["Ga", 0.3333, 0.5, 0.1618], ["Ga", 0.5, 0.8333, 0.1618], ["Ga", 0.5, 0.3333, 0.1618], ["Ga", 0.6667, 0.6667, 0.1618], ["Ga", 0.8333, 1.0, 0.1618], ["Ga", 0.6667, 0.1667, 0.1618], ["Ga", 0.8333, 0.5, 0.1618], ["Ga", 0.0, 0.8333, 0.1618], ["Ga", 1.0, 0.3333, 0.1618], ["N", 0.0, 0.5, 0.1751], ["N", 0.1667, 0.8333, 0.1751], ["N", 0.0, 0.0, 0.1751], ["N", 0.1667, 0.3333, 0.1751], ["N", 0.3333, 0.6667, 0.1751], ["N", 0.3333, 0.1667, 0.1751], ["N", 0.5, 0.5, 0.1751], ["N", 0.6667, 0.8333, 0.1751], ["N", 0.5, 0.0, 0.1751], ["N", 0.6667, 0.3333, 0.1751], ["N", 0.8333, 0.6667, 0.1751], ["N", 0.8333, 0.1667, 0.1751], ["Ga", 0.0, 0.5, 0.2157], ["Ga", 0.1667, 0.8333, 0.2157], ["Ga", 0.0, 0.0, 0.2157], ["Ga", 0.1667, 0.3333, 0.2157], ["Ga", 0.3333, 0.6667, 0.2157], ["Ga", 0.3333, 0.1667, 0.2157], ["Ga", 0.5, 0.5, 0.2157], ["Ga", 0.6667, 0.8333, 0.2157], ["Ga", 0.5, 0.0, 0.2157], ["Ga", 0.6667, 0.3333, 0.2157], ["Ga", 0.8333, 0.6667, 0.2157], ["Ga", 0.8333, 0.1667, 0.2157], ["N", 0.1667, 0.6667, 0.229], ["N", 0.3333, 1.0, 0.229], ["N", 0.1667, 0.1667, 0.229], ["N", 0.3333, 0.5, 0.229], ["N", 0.5, 0.8333, 0.229], ["N", 0.5, 0.3333, 0.229], ["N", 0.6667, 0.6667, 0.229], ["N", 0.8333, 1.0, 0.229], ["N", 0.6667, 0.1667, 0.229], ["N", 0.8333, 0.5, 0.229], ["N", 0.0, 0.8333, 0.229], ["N", 1.0, 0.3333, 0.229], ["H", 0.3333, 1.0, 0.2502], ["H", 0.1667, 0.1667, 0.2502], ["H", 0.3333, 0.5, 0.2502], ["H", 0.5, 0.8333, 0.2502], ["H", 0.6667, 0.6667, 0.2502], ["H", 0.6667, 0.1667, 0.2502], ["H", 0.8333, 0.5, 0.2502], ["H", 0.0, 0.8333, 0.2502], ["H", 1.0, 0.3333, 0.2502], ["Y", 0.4113, 0.9642, 0.7565], ["O", 0.2804, 0.0659, 0.7514], ["O", 0.5325, 0.6226, 0.7791], ["N", 0.5243, 0.0444, 0.6238], ["Sc", 0.7281, 0.1085, 0.7299], ["Sc", 0.0216, 0.4026, 0.8358], ["O", 0.8335, 0.7638, 0.7749], ["O", 0.0149, 0.0323, 0.9635], ["Y", 0.0224, 0.228, 0.7655], ["N", 0.1991, 0.4036, 0.6724], ["N", 0.9699, 0.676, 0.9108], ["O", 0.6802, 0.745, 0.7279], ["O", 0.6552, 0.2966, 0.6719], ["O", 0.8536, 0.7443, 0.6688], ["Sc", 0.4341, 0.0036, 0.8762], ["O", 0.2307, 0.4011, 0.8523], ["O", 0.0534, 0.0546, 0.6779], ["O", 0.2771, 0.6141, 0.9267], ["N", 0.8571, 0.1834, 0.6282], ["Sc", 0.1812, 0.1754, 0.9404], ["O", 0.1954, 0.3465, 0.9643], ["O", 0.8096, 0.6673, 0.9622], ["O", 0.8983, 0.2919, 0.72], ["O", 0.2949, 0.8248, 0.8987], ["Y", 0.3629, 0.4757, 0.8161], ["O", 0.3159, 0.14, 0.6216], ["N", 0.1205, 0.8141, 0.7882], ["Sc", 0.0374, 0.8936, 0.6486], ["N", 0.3282, 0.6864, 0.6267], ["Sc", 0.6934, 0.8409, 0.7695], ["Y", 0.2447, 0.2091, 0.8775], ["O", 0.4092, 0.6893, 0.8372], ["O", 0.6962, 0.9741, 0.6898], ["N", 0.0221, 0.8542, 0.7197], ["Y", 0.527, 0.7707, 0.7068], ["O", 0.4706, 0.0659, 0.7968], ["Y", 0.4991, 0.2781, 0.7714], ["Sc", 0.1331, 0.683, 0.9313], ["O", 0.409, 0.1603, 0.8874], ["O", 0.7382, 0.9277, 0.8105], ["O", 0.5035, 0.6094, 0.6759], ["O", 0.505, 0.9972, 0.9604], ["O", 0.0679, 0.5259, 0.8697], ["Y", 0.0986, 0.4622, 0.7071], ["Sc", 0.344, 0.4969, 0.9428], ["Sc", 0.9337, 0.6599, 0.7011], ["O", 0.3551, 0.7731, 0.7818], ["N", 0.8836, 0.702, 0.8495], ["Sc", 0.5911, 0.3269, 0.7074], ["O", 0.2937, 0.3552, 0.9128], ["O", 0.8151, 0.2255, 0.7719], ["O", 0.1935, 0.3323, 0.7324], ["N", 0.5867, 0.1866, 0.7367], ["O", 0.2114, 0.4492, 0.7851], ["O", 0.9947, 0.5217, 0.9585], ["Sc", 0.3881, 0.8581, 0.8194], ["Y", 0.2457, 0.0454, 0.8096], ["Y", 0.8725, 0.9209, 0.7051], ["Y", 0.8536, 0.5085, 0.8751], ["Y", 0.5068, 0.2989, 0.641], ["N", 0.5188, 0.501, 0.6251], ["Y", 0.0604, 0.2036, 0.6449], ["O", 0.9547, 0.2034, 0.8182], ["O", 0.002, 0.0038, 0.6213], ["Y", 0.9778, 0.8517, 0.9383], ["O", 0.5768, 0.9121, 0.745], ["O", 0.7003, 0.3774, 0.618], ["Y", 0.2227, 0.0583, 0.7042], ["O", 0.0156, 0.5627, 0.6765], ["N", 0.488, 0.6606, 0.9721], ["Sc", 0.3248, 0.9681, 0.634], ["Sc", 0.1398, 0.6539, 0.6404], ["O", 0.8653, 0.0247, 0.7446], ["Y", 0.4783, 0.847, 0.9273], ["Sc", 0.1493, 0.6424, 0.7777], ["Sc", 0.3452, 0.415, 0.698], ["O", 0.0356, 0.5575, 0.7432], ["O", 0.376, 0.2856, 0.8067], ["Sc", 0.3559, 0.5048, 0.7544], ["O", 0.3306, 0.6041, 0.7227], ["N", 0.7666, 0.5082, 0.7215], ["Sc", 0.0433, 0.8992, 0.7609], ["O", 0.6745, 0.3368, 0.963], ["O", 0.1467, 0.8267, 0.9591], ["Y", 0.6685, 0.9949, 0.6433], ["O", 0.7088, 0.3932, 0.9089], ["O", 0.3485, 0.1822, 0.9586], ["N", 0.1264, 0.8138, 0.6215], ["O", 0.1113, 0.0448, 0.844], ["Y", 0.0824, 0.8527, 0.8734], ["O", 0.5711, 0.043, 0.906], ["O", 0.2801, 0.9185, 0.8434], ["Y", 0.8406, 0.3642, 0.6463], ["Sc", 0.3396, 0.5166, 0.6397], ["Y", 0.6155, 0.8177, 0.8529], ["Sc", 0.6864, 0.5877, 0.75], ["Y", 0.7262, 0.1525, 0.8144], ["O", 0.0197, 0.5334, 0.8075], ["Sc", 0.9522, 0.0252, 0.8201], ["O", 0.4826, 0.4203, 0.7392], ["O", 0.3989, 0.2727, 0.6865], ["O", 0.2068, 0.3492, 0.6169], ["Y", 0.8965, 0.6464, 0.8065], ["Y", 0.535, 0.1958, 0.9301], ["O", 0.5195, 0.7385, 0.8916], ["Sc", 0.6585, 0.6657, 0.6472], ["O", 0.235, 0.9365, 0.6715], ["O", 0.6773, 0.8214, 0.6231], ["N", 0.1034, 0.0289, 0.9062], ["O", 0.5623, 0.9784, 0.8445], ["Sc", 0.8168, 0.5086, 0.9415], ["O", 0.0662, 0.0651, 0.7868], ["O", 0.8157, 0.3304, 0.842], ["Sc", 0.8318, 0.4005, 0.7491], ["O", 0.7173, 0.4556, 0.7788], ["O", 0.0046, 0.5005, 0.6182], ["Y", 0.285, 0.5901, 0.8795]]}, "structure_after_r2scan": {"lattice_angstrom": [[9.567, 5.524, 0.0], [-9.567, 5.524, 0.0], [0.0, 0.0, 48.157]], "sites_fractional": [["Ga", 0.005, 0.501, 0.5802], ["Ga", 0.1599, 0.8273, 0.5832], ["Ga", 0.9997, 0.0011, 0.5831], ["Ga", 0.1737, 0.3382, 0.5802], ["Ga", 0.3356, 0.6725, 0.5865], ["Ga", 0.3286, 0.1624, 0.5826], ["Ga", 0.5017, 0.4982, 0.5856], ["Ga", 0.6677, 0.8344, 0.5841], ["Ga", 0.5062, 0.0062, 0.5851], ["Ga", 0.671, 0.3355, 0.5813], ["Ga", 0.8352, 0.6665, 0.5748], ["Ga", 0.84, 0.1725, 0.5873], ["N", 0.1703, 0.6686, 0.5687], ["N", 0.332, 0.9966, 0.5701], ["N", 0.1659, 0.165, 0.5687], ["N", 0.342, 0.5083, 0.5697], ["N", 0.503, 0.8363, 0.5708], ["N", 0.499, 0.3312, 0.5701], ["N", 0.6669, 0.6669, 0.57], ["N", 0.8333, 0.0025, 0.5709], ["N", 0.6744, 0.1702, 0.5699], ["N", 0.8371, 0.5015, 0.5675], ["N", 0.9995, 0.8362, 0.5683], ["N", 0.002, 0.332, 0.5691], ["Ga", 0.1687, 0.6676, 0.5288], ["Ga", 0.334, 0.9995, 0.5295], ["Ga", 0.1668, 0.1663, 0.5286], ["Ga", 0.3353, 0.5027, 0.5294], ["Ga", 0.4994, 0.8335, 0.53], ["Ga", 0.4992, 0.3331, 0.5293], ["Ga", 0.664, 0.6668, 0.5285], ["Ga", 0.833, 0.0012, 0.5299], ["Ga", 0.668, 0.1659, 0.5296], ["Ga", 0.8338, 0.4985, 0.5272], ["Ga", 0.0023, 0.836, 0.5278], ["Ga", 0.9991, 0.3315, 0.5289], ["N", 0.0, 0.5, 0.5154], ["N", 0.1667, 0.8333, 0.5154], ["N", 0.0, 0.0, 0.5154], ["N", 0.1667, 0.3333, 0.5154], ["N", 0.3333, 0.6667, 0.5154], ["N", 0.3333, 0.1667, 0.5154], ["N", 0.5, 0.5, 0.5154], ["N", 0.6667, 0.8333, 0.5154], ["N", 0.5, 0.0, 0.5154], ["N", 0.6667, 0.3333, 0.5154], ["N", 0.8333, 0.6667, 0.5154], ["N", 0.8333, 0.1667, 0.5154], ["Ga", 0.0, 0.5, 0.4748], ["Ga", 0.1667, 0.8333, 0.4748], ["Ga", 0.0, 0.0, 0.4748], ["Ga", 0.1667, 0.3333, 0.4748], ["Ga", 0.3333, 0.6667, 0.4748], ["Ga", 0.3333, 0.1667, 0.4748], ["Ga", 0.5, 0.5, 0.4748], ["Ga", 0.6667, 0.8333, 0.4748], ["Ga", 0.5, 0.0, 0.4748], ["Ga", 0.6667, 0.3333, 0.4748], ["Ga", 0.8333, 0.6667, 0.4748], ["Ga", 0.8333, 0.1667, 0.4748], ["N", 0.1667, 0.6667, 0.4615], ["N", 0.3333, 1.0, 0.4615], ["N", 0.1667, 0.1667, 0.4615], ["N", 0.3333, 0.5, 0.4615], ["N", 0.5, 0.8333, 0.4615], ["N", 0.5, 0.3333, 0.4615], ["N", 0.6667, 0.6667, 0.4615], ["N", 0.8333, 1.0, 0.4615], ["N", 0.6667, 0.1667, 0.4615], ["N", 0.8333, 0.5, 0.4615], ["N", 0.0, 0.8333, 0.4615], ["N", 1.0, 0.3333, 0.4615], ["Ga", 0.1667, 0.6667, 0.4208], ["Ga", 0.3333, 1.0, 0.4208], ["Ga", 0.1667, 0.1667, 0.4208], ["Ga", 0.3333, 0.5, 0.4208], ["Ga", 0.5, 0.8333, 0.4208], ["Ga", 0.5, 0.3333, 0.4208], ["Ga", 0.6667, 0.6667, 0.4208], ["Ga", 0.8333, 1.0, 0.4208], ["Ga", 0.6667, 0.1667, 0.4208], ["Ga", 0.8333, 0.5, 0.4208], ["Ga", 0.0, 0.8333, 0.4208], ["Ga", 1.0, 0.3333, 0.4208], ["N", 0.0, 0.5, 0.4075], ["N", 0.1667, 0.8333, 0.4075], ["N", 0.0, 0.0, 0.4075], ["N", 0.1667, 0.3333, 0.4075], ["N", 0.3333, 0.6667, 0.4075], ["N", 0.3333, 0.1667, 0.4075], ["N", 0.5, 0.5, 0.4075], ["N", 0.6667, 0.8333, 0.4075], ["N", 0.5, 0.0, 0.4075], ["N", 0.6667, 0.3333, 0.4075], ["N", 0.8333, 0.6667, 0.4075], ["N", 0.8333, 0.1667, 0.4075], ["Ga", 0.0, 0.5, 0.3669], ["Ga", 0.1667, 0.8333, 0.3669], ["Ga", 0.0, 0.0, 0.3669], ["Ga", 0.1667, 0.3333, 0.3669], ["Ga", 0.3333, 0.6667, 0.3669], ["Ga", 0.3333, 0.1667, 0.3669], ["Ga", 0.5, 0.5, 0.3669], ["Ga", 0.6667, 0.8333, 0.3669], ["Ga", 0.5, 0.0, 0.3669], ["Ga", 0.6667, 0.3333, 0.3669], ["Ga", 0.8333, 0.6667, 0.3669], ["Ga", 0.8333, 0.1667, 0.3669], ["N", 0.1667, 0.6667, 0.3536], ["N", 0.3333, 1.0, 0.3536], ["N", 0.1667, 0.1667, 0.3536], ["N", 0.3333, 0.5, 0.3536], ["N", 0.5, 0.8333, 0.3536], ["N", 0.5, 0.3333, 0.3536], ["N", 0.6667, 0.6667, 0.3536], ["N", 0.8333, 1.0, 0.3536], ["N", 0.6667, 0.1667, 0.3536], ["N", 0.8333, 0.5, 0.3536], ["N", 0.0, 0.8333, 0.3536], ["N", 1.0, 0.3333, 0.3536], ["H", 0.3333, 1.0, 0.3324], ["H", 0.1667, 0.1667, 0.3324], ["H", 0.3333, 0.5, 0.3324], ["H", 0.5, 0.8333, 0.3324], ["H", 0.6667, 0.6667, 0.3324], ["H", 0.6667, 0.1667, 0.3324], ["H", 0.8333, 0.5, 0.3324], ["H", 0.0, 0.8333, 0.3324], ["H", 1.0, 0.3333, 0.3324], ["Ga", 0.0005, 0.5018, 0.997], ["Ga", 0.1663, 0.8332, 0.9974], ["Ga", 0.9981, 0.9997, 0.0007], ["Ga", 0.1652, 0.3292, 0.0016], ["Ga", 0.3461, 0.6642, 0.9999], ["Ga", 0.3353, 0.1682, 0.9976], ["Ga", 0.4968, 0.514, 0.0004], ["Ga", 0.6408, 0.8099, 0.9987], ["Ga", 0.4961, 0.998, 0.9982], ["Ga", 0.6653, 0.3357, 0.0002], ["Ga", 0.8299, 0.6645, 0.9999], ["Ga", 0.8267, 0.1622, 0.0061], ["N", 0.1724, 0.666, 0.0107], ["N", 0.3314, 0.0004, 0.0121], ["N", 0.1668, 0.1637, 0.0138], ["N", 0.326, 0.4942, 0.0159], ["N", 0.4972, 0.8374, 0.0147], ["N", 0.4982, 0.3405, 0.0117], ["N", 0.6682, 0.6663, 0.0148], ["N", 0.821, 0.9897, 0.0114], ["N", 0.6615, 0.1658, 0.0135], ["N", 0.8358, 0.5005, 0.0131], ["N", 0.9991, 0.8315, 0.0127], ["N", 0.9961, 0.3316, 0.0123], ["Ga", 0.1682, 0.6671, 0.0524], ["Ga", 0.3326, 0.9998, 0.0528], ["Ga", 0.168, 0.1664, 0.0538], ["Ga", 0.333, 0.4998, 0.0551], ["Ga", 0.4998, 0.8344, 0.0543], ["Ga", 0.4988, 0.3345, 0.0529], ["Ga", 0.6673, 0.6666, 0.0545], ["Ga", 0.8312, 0.9963, 0.0537], ["Ga", 0.6637, 0.1661, 0.0543], ["Ga", 0.8341, 0.5005, 0.0534], ["Ga", 0.0003, 0.8325, 0.0533], ["Ga", 0.0012, 0.3355, 0.054], ["N", 0.0, 0.5, 0.0672], ["N", 0.1667, 0.8333, 0.0672], ["N", 0.0, 0.0, 0.0672], ["N", 0.1667, 0.3333, 0.0672], ["N", 0.3333, 0.6667, 0.0672], ["N", 0.3333, 0.1667, 0.0672], ["N", 0.5, 0.5, 0.0672], ["N", 0.6667, 0.8333, 0.0672], ["N", 0.5, 0.0, 0.0672], ["N", 0.6667, 0.3333, 0.0672], ["N", 0.8333, 0.6667, 0.0672], ["N", 0.8333, 0.1667, 0.0672], ["Ga", 0.0, 0.5, 0.1079], ["Ga", 0.1667, 0.8333, 0.1079], ["Ga", 0.0, 0.0, 0.1079], ["Ga", 0.1667, 0.3333, 0.1079], ["Ga", 0.3333, 0.6667, 0.1079], ["Ga", 0.3333, 0.1667, 0.1079], ["Ga", 0.5, 0.5, 0.1079], ["Ga", 0.6667, 0.8333, 0.1079], ["Ga", 0.5, 0.0, 0.1079], ["Ga", 0.6667, 0.3333, 0.1079], ["Ga", 0.8333, 0.6667, 0.1079], ["Ga", 0.8333, 0.1667, 0.1079], ["N", 0.1667, 0.6667, 0.1212], ["N", 0.3333, 1.0, 0.1212], ["N", 0.1667, 0.1667, 0.1212], ["N", 0.3333, 0.5, 0.1212], ["N", 0.5, 0.8333, 0.1212], ["N", 0.5, 0.3333, 0.1212], ["N", 0.6667, 0.6667, 0.1212], ["N", 0.8333, 1.0, 0.1212], ["N", 0.6667, 0.1667, 0.1212], ["N", 0.8333, 0.5, 0.1212], ["N", 0.0, 0.8333, 0.1212], ["N", 1.0, 0.3333, 0.1212], ["Ga", 0.1667, 0.6667, 0.1618], ["Ga", 0.3333, 1.0, 0.1618], ["Ga", 0.1667, 0.1667, 0.1618], ["Ga", 0.3333, 0.5, 0.1618], ["Ga", 0.5, 0.8333, 0.1618], ["Ga", 0.5, 0.3333, 0.1618], ["Ga", 0.6667, 0.6667, 0.1618], ["Ga", 0.8333, 1.0, 0.1618], ["Ga", 0.6667, 0.1667, 0.1618], ["Ga", 0.8333, 0.5, 0.1618], ["Ga", 0.0, 0.8333, 0.1618], ["Ga", 1.0, 0.3333, 0.1618], ["N", 0.0, 0.5, 0.1751], ["N", 0.1667, 0.8333, 0.1751], ["N", 0.0, 0.0, 0.1751], ["N", 0.1667, 0.3333, 0.1751], ["N", 0.3333, 0.6667, 0.1751], ["N", 0.3333, 0.1667, 0.1751], ["N", 0.5, 0.5, 0.1751], ["N", 0.6667, 0.8333, 0.1751], ["N", 0.5, 0.0, 0.1751], ["N", 0.6667, 0.3333, 0.1751], ["N", 0.8333, 0.6667, 0.1751], ["N", 0.8333, 0.1667, 0.1751], ["Ga", 0.0, 0.5, 0.2157], ["Ga", 0.1667, 0.8333, 0.2157], ["Ga", 0.0, 0.0, 0.2157], ["Ga", 0.1667, 0.3333, 0.2157], ["Ga", 0.3333, 0.6667, 0.2157], ["Ga", 0.3333, 0.1667, 0.2157], ["Ga", 0.5, 0.5, 0.2157], ["Ga", 0.6667, 0.8333, 0.2157], ["Ga", 0.5, 0.0, 0.2157], ["Ga", 0.6667, 0.3333, 0.2157], ["Ga", 0.8333, 0.6667, 0.2157], ["Ga", 0.8333, 0.1667, 0.2157], ["N", 0.1667, 0.6667, 0.229], ["N", 0.3333, 1.0, 0.229], ["N", 0.1667, 0.1667, 0.229], ["N", 0.3333, 0.5, 0.229], ["N", 0.5, 0.8333, 0.229], ["N", 0.5, 0.3333, 0.229], ["N", 0.6667, 0.6667, 0.229], ["N", 0.8333, 1.0, 0.229], ["N", 0.6667, 0.1667, 0.229], ["N", 0.8333, 0.5, 0.229], ["N", 0.0, 0.8333, 0.229], ["N", 1.0, 0.3333, 0.229], ["H", 0.3333, 1.0, 0.2502], ["H", 0.1667, 0.1667, 0.2502], ["H", 0.3333, 0.5, 0.2502], ["H", 0.5, 0.8333, 0.2502], ["H", 0.6667, 0.6667, 0.2502], ["H", 0.6667, 0.1667, 0.2502], ["H", 0.8333, 0.5, 0.2502], ["H", 0.0, 0.8333, 0.2502], ["H", 1.0, 0.3333, 0.2502], ["Y", 0.4128, 0.9631, 0.757], ["O", 0.2813, 0.0638, 0.753], ["O", 0.5126, 0.6149, 0.7809], ["N", 0.5141, 0.0303, 0.6239], ["Sc", 0.7261, 0.1004, 0.7325], ["Sc", 0.9998, 0.4063, 0.8267], ["O", 0.8065, 0.7446, 0.7755], ["O", 0.0077, 0.0195, 0.9632], ["Y", 0.0114, 0.2191, 0.766], ["N", 0.1954, 0.3904, 0.6738], ["N", 0.9692, 0.6627, 0.9102], ["O", 0.6648, 0.7329, 0.7284], ["O", 0.6523, 0.275, 0.672], ["O", 0.8417, 0.7441, 0.6678], ["Sc", 0.4248, 0.9885, 0.8771], ["O", 0.2609, 0.3974, 0.8571], ["O", 0.0446, 0.0429, 0.6786], ["O", 0.2649, 0.5948, 0.9249], ["N", 0.8557, 0.1823, 0.6281], ["Sc", 0.1791, 0.1635, 0.9408], ["O", 0.1914, 0.3368, 0.9642], ["O", 0.8067, 0.6565, 0.9619], ["O", 0.9052, 0.2873, 0.7268], ["O", 0.2905, 0.8145, 0.9], ["Y", 0.3587, 0.4604, 0.8178], ["O", 0.3196, 0.1448, 0.6216], ["N", 0.0803, 0.8034, 0.7898], ["Sc", 0.0284, 0.8851, 0.6497], ["N", 0.3171, 0.669, 0.6259], ["Sc", 0.675, 0.8252, 0.7713], ["Y", 0.2481, 0.2016, 0.8782], ["O", 0.4042, 0.6798, 0.8369], ["O", 0.6904, 0.9671, 0.6915], ["N", 0.014, 0.8478, 0.7217], ["Y", 0.5156, 0.7647, 0.7079], ["O", 0.4637, 0.0513, 0.798], ["Y", 0.479, 0.266, 0.771], ["Sc", 0.1331, 0.6778, 0.9316], ["O", 0.4105, 0.1515, 0.8876], ["O", 0.732, 0.9205, 0.8117], ["O", 0.4946, 0.6048, 0.6766], ["O", 0.5039, 0.9886, 0.9606], ["O", 0.0696, 0.5305, 0.8596], ["Y", 0.095, 0.4507, 0.7077], ["Sc", 0.3386, 0.4858, 0.9421], ["Sc", 0.9443, 0.645, 0.7068], ["O", 0.3269, 0.7649, 0.7818], ["N", 0.8634, 0.6884, 0.8506], ["Sc", 0.5921, 0.3115, 0.7073], ["O", 0.298, 0.3363, 0.915], ["O", 0.7953, 0.2013, 0.774], ["O", 0.1847, 0.325, 0.734], ["N", 0.5857, 0.178, 0.7377], ["O", 0.1929, 0.4258, 0.7889], ["O", 0.9946, 0.5147, 0.9589], ["Sc", 0.3806, 0.8449, 0.8202], ["Y", 0.2311, 0.0295, 0.8097], ["Y", 0.8584, 0.9012, 0.7047], ["Y", 0.8477, 0.4991, 0.8745], ["Y", 0.5066, 0.2997, 0.6421], ["N", 0.517, 0.5007, 0.6252], ["Y", 0.0565, 0.195, 0.6454], ["O", 0.9402, 0.2, 0.8215], ["O", 0.0014, 0.998, 0.6215], ["Y", 0.9727, 0.8415, 0.9378], ["O", 0.5696, 0.903, 0.7467], ["O", 0.6959, 0.3719, 0.6185], ["Y", 0.2111, 0.0493, 0.7061], ["O", 0.0119, 0.5527, 0.6764], ["N", 0.4843, 0.6583, 0.971], ["Sc", 0.3203, 0.9714, 0.6355], ["Sc", 0.1378, 0.6503, 0.6406], ["O", 0.8616, 0.0066, 0.7459], ["Y", 0.473, 0.8338, 0.9275], ["Sc", 0.1235, 0.6609, 0.7734], ["Sc", 0.3471, 0.4111, 0.6999], ["O", 0.0313, 0.5755, 0.7368], ["O", 0.3654, 0.2691, 0.8074], ["Sc", 0.3366, 0.4963, 0.7568], ["O", 0.3202, 0.5955, 0.7238], ["N", 0.7587, 0.4958, 0.7226], ["Sc", 0.0051, 0.8915, 0.7626], ["O", 0.6723, 0.3285, 0.9629], ["O", 0.1432, 0.8209, 0.9593], ["Y", 0.6661, 0.9997, 0.6451], ["O", 0.7107, 0.38, 0.9087], ["O", 0.3467, 0.1711, 0.9592], ["N", 0.1279, 0.8138, 0.622], ["O", 0.1039, 0.0348, 0.8449], ["Y", 0.0693, 0.8415, 0.8725], ["O", 0.5661, 0.0294, 0.9062], ["O", 0.2688, 0.9015, 0.8436], ["Y", 0.8413, 0.365, 0.6465], ["Sc", 0.3336, 0.5063, 0.6407], ["Y", 0.6109, 0.805, 0.8535], ["Sc", 0.6683, 0.5728, 0.7492], ["Y", 0.707, 0.1383, 0.8158], ["O", 0.9672, 0.4996, 0.7926], ["Sc", 0.9454, 0.0266, 0.8226], ["O", 0.4654, 0.4149, 0.7403], ["O", 0.4011, 0.2685, 0.6877], ["O", 0.2003, 0.3413, 0.6174], ["Y", 0.862, 0.6278, 0.8068], ["Y", 0.5335, 0.1848, 0.9301], ["O", 0.5123, 0.728, 0.8918], ["Sc", 0.6502, 0.6699, 0.6475], ["O", 0.2304, 0.9311, 0.6733], ["O", 0.6721, 0.8269, 0.6235], ["N", 0.1, 0.0167, 0.9065], ["O", 0.5532, 0.9652, 0.8456], ["Sc", 0.8167, 0.4979, 0.9412], ["O", 0.0553, 0.0626, 0.7887], ["O", 0.8028, 0.342, 0.8375], ["Sc", 0.8276, 0.3956, 0.7539], ["O", 0.6935, 0.4438, 0.7788], ["O", 0.9986, 0.5026, 0.6179], ["Y", 0.2764, 0.5827, 0.8778]]}, "definitions": "The barrier for holes is the channel's valence edge less the insulator's, and that for electrons is the insulator's conduction edge less the channel's. By our own rule, the glass's valence edge passes over one filled level for every 20 anions, which in oxides usually puts it 0.2 to 0.7 eV under the highest, and with nitrogen can put it further. Its conduction edge passes over up to as many empty levels that are spread over fewer than ten atoms.", "run_times": ["r²SCAN and HSE06 on the channel's crystal (4 atoms): 11 s on 16 vCPUs (Intel Xeon).", "melt, quench and vibrations of the glass with PET-MAD, 6 runs (104 atoms): 1,481 to 5,841 s each on 4 vCPUs (AMD EPYC).", "r²SCAN relaxation of the glass in the DFT code, 6 runs (104 atoms): 100 to 477 s each on 16 vCPUs (AMD EPYC).", "levels of the glass in the DFT code, once with HSE06 and twice with dielectric-dependent PBE0, 6 runs (104 atoms): 223 to 449 s each on 16 vCPUs (AMD EPYC, Intel Xeon).", "melt and quench of the insulator on the channel with PET-MAD, 10 runs (285 atoms): 625 to 1,804 s each on 16 vCPUs (AMD EPYC, Intel Xeon).", "r²SCAN relaxation of the stack in the DFT code, 10 runs (375 atoms): 443 to 846 s each on 16 vCPUs (Intel Xeon)."]}